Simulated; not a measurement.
{"formula": "RbCrO3Cl", "space_group": "P2_1/c", "property": "elastic stiffness", "method": {"name": "r²SCAN, from the stresses under strains of about 1% with the atoms relaxed, at 0 K", "program": "dft", "known_error": "In our tests of r²SCAN on semiconductors and insulators without moments, the bulk modulus was typically 6% from the measured one (167 crystals), and the shear modulus 4%, mostly too high (57)."}, "notes": ["The constants are the independent ones, in Voigt's notation, with x along a and y in the plane of a and b.", "The first three moduli are a polycrystal's, as Hill's means of Reuss's and Voigt's bounds, and they give the sound speeds and the Debye temperature. The hydrostatic bulk modulus is a single crystal's, in the limit of zero pressure. The minimum conductivity is Cahill's estimate of what vibrations alone would carry in the same solid fully disordered, at high temperature, and isn't the crystal's.", "An elastically stable crystal can still have unstable vibrations.", "The remaining notes are on the crystal's structure and ground state.", "In a chromate or an alkali metal's vanadate, the gap in r²SCAN can be too wide, as four were by 15 to 23% in our tests."], "values": {"bulk_modulus_GPa": 15.5, "shear_modulus_GPa": 8.2, "young_modulus_GPa": 20.8, "poisson_ratio": 0.28, "elastically_stable": true, "elastic_constants_GPa": {"C11": 23.4, "C12": 10.4, "C13": 7.5, "C22": 37.4, "C23": 7.8, "C33": 31.2, "C44": 7.4, "C55": 6.0, "C66": 7.4, "C15": 2.4, "C25": 0.2, "C35": 0.6, "C46": 1.0}, "density_g_per_cm3": 3.0, "hydrostatic_bulk_modulus_GPa": 15.1, "bulk_modulus_bounds_GPa": [15.1, 15.9], "shear_modulus_bounds_GPa": [7.7, 8.6], "universal_anisotropy_index": 0.6, "bulk_over_shear_modulus": 1.9, "young_moduli_along_x_y_z_GPa": [18.7, 32.0, 28.2], "linear_compressibilities_along_x_y_z_per_TPa": [31.4, 13.6, 21.4], "longitudinal_sound_speed_km_per_s": 2.97, "transverse_sound_speed_km_per_s": 1.65, "mean_sound_speed_km_per_s": 1.84, "debye_temperature_K": 200, "minimum_lattice_thermal_conductivity_W_per_m_K": 0.47}, "structure": {"cell": {"a": 8.038, "b": 7.583, "c": 8.023, "beta": 90.9}, "sites": [["Rb", "4e", 0.1833, 0.1446, 0.1353], ["Cr", "4e", 0.2223, 0.6275, 0.1299], ["Cl", "4e", 0.4521, 0.7213, 0.6411], ["O", "4e", 0.0718, 0.7341, 0.6178], ["O", "4e", 0.2072, 0.5113, 0.2953], ["O", "4e", 0.2233, 0.5011, 0.9707]], "relaxed_in": "r²SCAN", "starting_structure": "a measured one from the Crystallography Open Database"}, "ground_state": {"method": "r²SCAN", "program": "dft", "energy_above_hull_meV_per_atom": 5, "magnetic_order": "none"}, "run_times": {"this_property": ["r²SCAN relaxation in a fixed cell for the elastic constants, 9 runs (24 atoms, 36 k-points): from 10 s (4 steps) to 40 s (5 steps) on 16 vCPUs, summing to 3.5 min."]}}